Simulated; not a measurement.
{"formula": "Sr2ZnO2IBr", "space_group": "I4mm", "property": "refractive index and optical absorption", "method": {"name": "r²SCAN with spin–orbit coupling, by independent particles, with the shift that would give HSE06's gap without the coupling, and without excitons, local fields or phonons", "program": "dft", "known_error": "In our tests it missed 15 measured gaps of compounds of Tl, Pb or Bi by 0.4 eV on average, mostly too low, and eight refractive indices were 4% too high."}, "notes": ["Each transition is smeared by 0.1 eV, which limits how well an onset is placed.", "Local fields would lower the index and the absorption most for light polarised perpendicular to its layers. In our tests on four layered semiconductors, that index less the one within the layers was 0.2 to 0.6 too high, so a large birefringence may be half the real one, and a small one many times too small or of the wrong sign.", "The onsets share the error of HSE06's gap. In our tests on 31 oxides and halides of Zn, Cd, Ga, In, Ge, Sn or Sb, HSE06's gap was nearly always narrower than the measured one, by 0.55 eV on average.", "The remaining notes are on the crystal's structure and ground state.", "The gap of an oxide of Zn, Cd, In or tetravalent Sn in r²SCAN+rVV10 is often half the real one."], "values": {"refractive_index_at_long_wavelengths": 1.98, "electronic_permittivity": 3.92, "refractive_index_at_589_nm": 2.03, "refractive_index_at_589_nm_by_polarisation": {"across c": 2.01, "along c": 2.05}, "birefringence_at_long_wavelengths": 0.03, "birefringence_at_589_nm": 0.037, "abbe_number": 29, "onset_of_direct_absorption_at_1_per_μm_eV": 4.29, "onset_above_band_gap_eV": 1.14, "onset_of_direct_absorption_at_10_per_μm_eV": 5.13, "direct_absorption_at_589_nm_per_μm": 0, "efficiency_of_an_ideal_solar_cell_0.5_μm_thick_by_direct_absorption_percent": 0.0}, "structure": {"cell": {"a": 4.095, "c": 17.899}, "sites": [["Sr", "2a", 0, 0, 0], ["Sr", "2a", 0, 0, 0.18], ["Zn", "2a", 0, 0, 0.5901], ["O", "4b", 0, 0.5, 0.0883], ["I", "2a", 0, 0, 0.4044], ["Br", "2a", 0, 0, 0.7509]], "relaxed_in": "r²SCAN+rVV10", "starting_structure": "a calculated one from the Open Quantum Materials Database"}, "ground_state": {"method": "r²SCAN+rVV10", "program": "dft", "energy_above_hull_meV_per_atom": 14, "magnetic_order": "none"}, "notes_on_the_results": {"notes": ["Every transition is moved up by 0.69 eV, which without the coupling would make the least direct gap 4.37 eV, as in HSE06. The coupling narrows r²SCAN's least direct gap by 0.27 eV, to 3.42 eV, which the shift makes 4.11 eV. It leaves r²SCAN's band gap as it is, so the band gap is taken as the 3.16 eV in HSE06.", "The polarisations' onsets lie close together: their spread, from where one reaches 1 per μm to where all do, is 0.03 eV.", "Up to 11 eV, the mean ε₂, smoothed by 0.1 eV, has a peak of 6.8 at 8.6 eV.", "Sunlight (AM1.5G) offers 1.2 mA/cm² above the band gap of 3.16 eV, of which a film 500 nm thick on a mirror, with no reflection at its front, absorbs 0.0 by direct transitions. With only the radiative loss of a perfect absorber with that gap, a film's efficiency would be 0.0%. With so indirect a gap a real film also absorbs with a phonon's help, as silicon does, and could be far more efficient.", "Without the coupling, by the same functional and shift, absorption would reach 1 per μm at 4.44 eV, which is 1.28 eV above its band gap of 3.16 eV; the spread between polarisations would be 0.08 eV; the index at 589 nm would be 2.02; the Abbe number would be 29.9; a film's efficiency would be 0.0%."]}, "run_times": {"this_property": ["r²SCAN single point, 2 runs (7 atoms): 10 s (64 k-points) and 16 s (243 k-points) on 4 vCPUs (Intel Xeon).", "r²SCAN single point with band energies, 2 runs (7 atoms, 64 k-points): 12 s (bands at 6 k-points) and 17 s (bands at 55 k-points) on 4 vCPUs (Intel Xeon).", "HSE06 single point with band energies (7 atoms, 64 k-points, bands at 1 k-point): 9 s on 16 vCPUs (Intel Xeon).", "r²SCAN+SOC single point with band energies (7 atoms, 64 k-points, with a search for the band edges over many further k-points): 12 s on 16 vCPUs (Intel Xeon).", "r²SCAN+SOC single point with independent-particle optics (7 atoms, 147 k-points, 18,375-point k-mesh for the optics, 146 bands): 13 min on 16 vCPUs (Intel Xeon).", "r²SCAN single point with independent-particle optics (7 atoms, 147 k-points, 18,375-point k-mesh for the optics, 73 bands): 3.0 min on 16 vCPUs (Intel Xeon).", "r²SCAN single point with independent-particle optics (7 atoms, 100 k-points, 50-point k-mesh for the optics, 73 bands, k·p interpolation between the k-points): 46 s on 4 vCPUs (Intel Xeon).", "Together these used 4.6 vCPU-hours."]}}